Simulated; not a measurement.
{"formula": "NiWO4", "space_group": "P2/c", "property": "the optical frequencies, with the atoms that move in each", "method": {"name": "lattice dynamics at Γ, starting from the crystal as relaxed in RPBE", "program": "our DFT code", "run_in": "RPBE", "as_run": ["Our DFT code calculated the vibrations at Γ by perturbation theory in RPBE, for the relaxed crystal, in its magnetic order."], "in_general": "The harmonic frequencies at the zone centre of the primitive cell are calculated in the ground state's own method and magnetic order, for a metal or an insulator. They leave out the longitudinal shift, anharmonicity and the rest of the zone, so they can't show that a crystal is stable. Against 15 or more crystals' measurements, r²SCAN's and HSE06's highest frequency was typically 2 or 3% off, more if soft. Our DFT code gives the force constants, or VASP the forces on displaced atoms, from which our own scripts take them. The scripts impose the crystal's symmetry and the acoustic sum rule, and find the modes."}, "notes": ["Our DFT code calculated the vibrations at Γ by perturbation theory in RPBE, for the relaxed crystal, in its magnetic order."], "values": {"lowest_optical_vibration_at_Γ_in_cm⁻¹": 83, "highest_vibration_at_Γ_without_the_longitudinal_shift_in_cm⁻¹": 807}, "structure": {"cell": {"a": 4.679, "b": 5.784, "c": 4.989, "beta": 90.2}, "sites": [["Ni", "2e", 0, 0.1556, 0.25], ["W", "2f", 0.5, 0.6782, 0.25], ["O", "4g", 0.2422, 0.1253, 0.5969], ["O", "4g", 0.2825, 0.3904, 0.067]], "relaxed_in": "RPBE", "starting_structure": "a measured one from the Crystallography Open Database"}, "notes_on_the_results": {"notes": ["Optical vibrations at Γ in cm⁻¹, each with the element that has the largest share of its kinetic energy: 83 (86% W), 137 (66% W), 147 (63% Ni), 164 (52% Ni), 183 (67% Ni), 184 (58% Ni), 189 (80% Ni), 194 (71% Ni), 208 (70% O), 242 (83% O), 258 (70% O), 259 (38% Ni), 280 (85% O), 294 (98% O), 305 (81% O), 312 (94% O), 325 (100% O), 336 (98% O), 346 (91% O), 397 (99% O), 404 (96% O), 412 (100% O), 446 (97% O), 464 (99% O), 500 (100% O), 510 (88% O), 607 (97% O), 619 (96% O), 648 (97% O), 669 (90% O), 698 (92% O), 791 (99% O), 807 (97% O). In a polar crystal these are the transverse frequencies.", "Each element's frequency in cm⁻¹, if one of its atoms moved in every primitive cell, all in step, with the other atoms held, as a root mean square over sites and directions: Ni 188, W 228 and O 475. The root mean square of all the frequencies at Γ, with the three acoustic ones as zero, is 406 cm⁻¹."]}, "run_times": {"this_calculation": ["Our DFT code, RPBE DFPT Γ-point phonons with their ground state (24 atoms, 90 k-points, spin-polarised): 23 min on 16 vCPUs (Intel Xeon)."]}}